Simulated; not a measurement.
{"formula": "Mg2IrIn3", "space_group": "P6_3/mmc", "property": "relaxed structure and formation energy", "method": {"name": "r²SCAN", "program": "dft", "known_error": "On alloys and other crystals with few anions or none in our tests, it missed measured formation enthalpies by 0.05 eV per atom and volumes by 1.5% on average. Its competing phases and elements may have used any of our builds. Put on one zero, their energies agreed within 0.13 meV per atom in nine of ten, but about one magnetic run in fifty ended in another state."}, "notes": ["A learned potential took the relaxation's first steps, and DFT finished it. No distortion of lower symmetry was looked for, except any that an order of spins or orbitals brings, so the crystal may be unstable against one.", "The values with spin–orbit coupling rest on a further run, with no atom moved. All the others leave it out.", "The hull is built from a list of measured and predicted phases of these elements, in the same method. Most of those were relaxed by a learned potential and then loosely by DFT, which in a few left the potential's cell as it was.", "In our tests the cohesive energies of 22 transition metals missed by 0.4 eV per atom on average, and a compound carries its elements' errors in proportion.", "The states at the Fermi level are averaged over about 0.1 eV.", "The formation energy is relative to hcp Mg, fcc Ir and tetragonal In.", "Our list of phases has no other structure of this formula, so none was compared."], "values": {"formation_energy_eV_per_atom": -0.104, "energy_above_hull_meV_per_atom": 172, "cohesive_energy_eV_per_atom": 3.06, "band_gap_eV": 0.0, "states_at_fermi_level_per_eV_per_atom": 0.39, "unenhanced_sommerfeld_coefficient_mJ_per_K2_per_mol_of_atoms": 0.92, "density_g_per_cm3": 7.73, "volume_Å3_per_atom": 20.97, "magnetic_order": "none", "formation_energy_with_spin_orbit_eV_per_atom": -0.105, "band_gap_with_spin_orbit_eV": 0.0, "states_at_fermi_level_with_spin_orbit_per_eV_per_atom": 0.41, "dimensions_of_bonding": 3, "is_polar": false, "nearest_neighbours_Å": {"Ir–In": 2.76, "Mg–In": 3.16}, "neighbours": {"Mg": "9 In (3 at 3.16 and 6 at 3.34 Å), 3 Ir at 3.36 Å and 4 Mg (1 at 3.41 and 3 at 3.46 Å)", "Ir": "6 In at 2.76 Å and 6 Mg at 3.36 Å [distorted icosahedron]", "In": "2 Ir at 2.76 Å, 4 In (2 at 2.86 and 2 at 2.88 Å) and 6 Mg (2 at 3.16 and 4 at 3.34 Å) [icosahedron]"}, "lowest_mixture_of_other_formulas": [{"formula": "MgIrIn4", "space_group": "I4/mcm", "share_of_atoms": 0.5, "formation_energy_eV_per_atom": -0.254, "structure_is_from": "OQMD"}, {"formula": "Mg2IrIn", "space_group": "P6_3/mmc", "share_of_atoms": 0.333, "formation_energy_eV_per_atom": -0.379, "structure_is_from": "OQMD"}, {"formula": "MgIn", "space_group": "P4/mmm", "share_of_atoms": 0.167, "formation_energy_eV_per_atom": -0.136, "structure_is_from": "the Materials Project"}], "energy_above_that_mixture_meV_per_atom": 172}, "structure": {"cell": {"a": 5.749, "c": 8.79}, "sites": [["Mg", "4f", "1/3", "2/3", 0.0558], ["Ir", "2a", 0, 0, 0], ["In", "6h", 0.8327, 0.6654, 0.25]], "relaxed_in": "r²SCAN", "before_relaxation": {"source": "a guess, made by putting other elements into a known structure and scaling its cell", "space_group": "P6_3/mmc", "cell": {"a": 5.58, "c": 8.996}, "sites": [["Mg", "4f", "1/3", "2/3", 0.0574], ["Ir", "2a", 0, 0, 0], ["In", "6h", 0.8343, 0.6686, 0.25]]}}, "notes_on_the_results": {"notes": ["No lower state came from starting with parallel or opposed spins."]}, "run_times": {"relaxation_and_ground_state": ["The learned potential PET-MAD, first guess at the structure, which DFT may not use (12 atoms): 14 s on 4 vCPUs (AMD EPYC).", "r²SCAN single point, 6 runs (12 atoms): from 13 s (144 k-points, light settings) to 30 s (48 k-points, spin-polarised) on 4 vCPUs (AMD EPYC), summing to 2.4 min.", "r²SCAN single point, 3 runs (24 atoms, 72 k-points, spin-polarised, light settings): 12 to 15 s each on 16 vCPUs (AMD EPYC), summing to 42 s.", "r²SCAN relaxation, 2 runs (12 atoms): 10 s (245 k-points, 6 steps) and 11 s (486 k-points, 5 steps) on 16 vCPUs (AMD EPYC).", "r²SCAN single point with band energies (12 atoms, 245 k-points, bands at 95 k-points): 9 s on 16 vCPUs (AMD EPYC).", "r²SCAN single point with density of states (12 atoms, 100 k-points, 800-point k-mesh for the density of states): 12 s on 4 vCPUs (AMD EPYC).", "r²SCAN+SOC single point with density of states (12 atoms, 100 k-points, 800-point k-mesh for the density of states): 22 s on 16 vCPUs (AMD EPYC).", "Together these used 36 vCPU-minutes."]}}